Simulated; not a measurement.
{"formula": "SrTl", "space_group": "Pm-3m", "property": "Bader charges", "method": {"name": "r²SCAN, with Bader's analysis of the density", "program": "our DFT code", "known_error": "In our tests on over 100 crystals, our DFT code's and VASP's mean charges of an element differed by 0.01 e in the median, and by about 0.3 e at most, in perchlorates, where our DFT code's match a calculation with all the electrons."}, "notes": ["A Bader charge is not an oxidation state: in a salt it's usually smaller, and in an alloy it also counts how the atoms share the space.", "Our own script averages the atoms' charges, and gives any maximum of the density on a bond between two like atoms of a non-metal or metalloid to those atoms.", "Electrons between the atoms, as in an electride, count as an atom's unless the density has a maximum there.", "The values leave out spin–orbit coupling."], "caution": "The crystal's structure or ground state is in some doubt; see the notes after the results.", "values": {"mean_charges_e": {"Sr": 1.3, "Tl": -1.3}, "mean_basin_volumes_Å3": {"Sr": 22.0, "Tl": 45.2}}, "structure": {"cell": {"a": 4.065}, "sites": [["Sr", "1a", 0, 0, 0], ["Tl", "1b", 0.5, 0.5, 0.5]], "relaxed_in": "r²SCAN", "starting_structure": "a measured one from the Crystallography Open Database"}, "ground_state": {"method": "r²SCAN", "program": "our DFT code", "energy_above_hull_meV_per_atom": 0, "magnetic_order": "none"}, "notes_on_the_results": {"notes": ["The remaining notes are on the crystal's structure and ground state.", "Learned potentials relaxed some other structures of this formula and put them higher, and DFT didn't calculate them, so one may still be lower."]}, "run_times": {"this_property": ["Our DFT code, r²SCAN single point with Bader charges (2 atoms, 3,456 k-points): 4 s on 4 vCPUs (AMD EPYC)."]}}